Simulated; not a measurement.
{"formula": "Sr4Zn2GaSi5", "space_group": "P-6m2", "property": "relaxed structure and formation energy", "method": {"name": "r²SCAN", "program": "dft", "known_error": "On alloys and other crystals with few anions or none in our tests, it missed measured formation enthalpies by 0.05 eV per atom and volumes by 1.5% on average. Its competing phases and elements may have used any of our builds. Put on one zero, their energies agreed within 0.13 meV per atom in nine of ten, but about one magnetic run in fifty ended in another state."}, "notes": ["A learned potential took the relaxation's first steps, and DFT finished it. No distortion of lower symmetry was looked for, except any that an order of spins or orbitals brings, so the crystal may be unstable against one.", "The hull is built from a list of measured and predicted phases of these elements, in the same method. Most of those were relaxed by a learned potential and then loosely by DFT, which in a few left the potential's cell as it was.", "The states at the Fermi level are averaged over about 0.1 eV.", "A label such as Sr1 counts that element's sites, in the structure's order.", "The formation energy is relative to fcc Sr (ferromagnetic in r²SCAN, unlike the real metal; the moments lower that metal by about 8 meV per Sr atom), hcp Zn, α-Ga and diamond Si.", "Our list of phases has no other structure of this formula, so none was compared."], "structure": {"cell": {"a": 4.193, "c": 18.646}, "sites": [["Sr", "2g", 0, 0, 0.1306], ["Sr", "2g", 0, 0, 0.3749], ["Zn", "2h", "1/3", "2/3", 0.2525], ["Ga", "1e", "2/3", "1/3", 0], ["Si", "1c", "1/3", "2/3", 0], ["Si", "1d", "1/3", "2/3", 0.5], ["Si", "1f", "2/3", "1/3", 0.5], ["Si", "2i", "2/3", "1/3", 0.2518]], "relaxed_in": "r²SCAN", "before_relaxation": {"source": "a calculated one, made by putting other elements into a structure from the Materials Project or the Crystallography Open Database and relaxing it with the learned potential PET-OMat", "space_group": "P-6m2", "cell": {"a": 4.237, "c": 18.432}, "sites": [["Sr", "2g", 0, 0, 0.1315], ["Sr", "2g", 0, 0, 0.3758], ["Zn", "2h", "1/3", "2/3", 0.2531], ["Ga", "1e", "2/3", "1/3", 0], ["Si", "1c", "1/3", "2/3", 0], ["Si", "1d", "1/3", "2/3", 0.5], ["Si", "1f", "2/3", "1/3", 0.5], ["Si", "2i", "2/3", "1/3", 0.2515]]}}, "values": {"formation_energy_eV_per_atom": -0.487, "energy_above_hull_meV_per_atom": 42, "cohesive_energy_eV_per_atom": 3.51, "band_gap_eV": 0.0, "states_at_fermi_level_per_eV_per_atom": 0.33, "unenhanced_sommerfeld_coefficient_mJ_per_K2_per_mol_of_atoms": 0.79, "density_g_per_cm3": 4.04, "volume_Å3_per_atom": 23.66, "magnetic_order": "none", "dimensions_of_bonding": 3, "is_polar": false, "nearest_neighbours_Å": {"Ga–Si": 2.42, "Si–Si": 2.42, "Zn–Si": 2.42, "Sr–Si": 3.31, "Sr–Zn": 3.32}, "neighbours": {"Sr1": "6 Si (3 at 3.31 and 3 at 3.43 Å), 3 Zn at 3.32 Å and 3 Ga at 3.43 Å", "Sr2": "3 Zn at 3.33 Å and 9 Si (3 at 3.34 and 6 at 3.36 Å)", "Zn": "3 Si at 2.42 Å and 6 Sr (3 at 3.32 and 3 at 3.33 Å)", "Ga": "3 Si at 2.42 Å and 6 Sr at 3.43 Å", "Si1": "3 Ga at 2.42 Å and 6 Sr at 3.43 Å", "Si2 and Si3": "3 Si at 2.42 Å and 6 Sr at 3.36 Å", "Si4": "3 Zn at 2.42 Å and 6 Sr (3 at 3.31 and 3 at 3.34 Å)"}, "lowest_mixture_of_other_formulas": [{"formula": "Sr3Zn2Si4", "space_group": "C2/m", "share_of_atoms": 0.5, "formation_energy_eV_per_atom": -0.518, "structure_is_from": "Alexandria"}, {"formula": "Sr2ZnSi3", "space_group": "Fmmm", "share_of_atoms": 0.333, "formation_energy_eV_per_atom": -0.507, "structure_is_from": "Alexandria"}, {"formula": "Sr2Ga3Si", "space_group": "Fmmm", "share_of_atoms": 0.167, "formation_energy_eV_per_atom": -0.607, "structure_is_from": "OQMD"}], "energy_above_that_mixture_meV_per_atom": 42}, "notes_on_the_results": {"notes": ["No moments survive from a start with parallel spins."]}, "run_times": {"relaxation_and_ground_state": ["The learned potential PET-MAD, first guess at the structure, which DFT may not use (12 atoms): 17 s on 4 vCPUs (AMD EPYC).", "r²SCAN single point, 4 runs (12 atoms): from 14 s (162 k-points, light settings) to 29 s (432 k-points) on 4 vCPUs (AMD EPYC), summing to 84 s.", "r²SCAN relaxation (12 atoms, 162 k-points, 5 steps): 12 s on 16 vCPUs (AMD EPYC).", "r²SCAN single point with band energies (12 atoms, 300 k-points, bands at 96 k-points): 14 s on 16 vCPUs (AMD EPYC).", "Together these used 14 vCPU-minutes."]}}